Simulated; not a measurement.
{"formula": "Ba6AsP2N", "space_group": "P2_1/c", "property": "effective masses", "method": {"name": "r²SCAN+rVV10 without spin–orbit coupling or phonons, as the bare bands' conductivity masses, averaged over each edge's carriers at 300 K", "program": "The DFT code and BoltzTraP2 26.3.1", "known_error": "In our tests against HSE06 with spin–orbit coupling, r²SCAN's mean masses were 8% off for the electrons of 12 semiconductors and 13% off for the holes of nine, which were mostly too light."}, "notes": ["A carrier's mass is the harmonic mean over directions.", "The distance to the next band is the least at one k-point, among the states within 0.1 eV of the edge."], "caution": "The crystal's structure or ground state is in some doubt; see the notes after the results.", "values": {"electron_mass_mₑ": 0.35, "electron_masses_by_direction_mₑ": {"at 17° from a": 0.31, "along b": 0.33, "at 17° from the normal to the ab plane": 0.42}, "electron_density_of_states_mass_mₑ": 0.33, "effective_density_of_conduction_states_at_300_K_per_cm3": 4.7e+18, "conduction_bottom_at": "Γ", "distance_to_the_next_conduction_band_eV": 0.6, "hole_mass_mₑ": 1.4, "hole_masses_by_direction_mₑ": {"along b": 0.87, "along a": 1.1, "normal to the ab plane": 12}, "hole_density_of_states_mass_mₑ": 2.8, "effective_density_of_valence_states_at_300_K_per_cm3": 1.2e+20, "valence_top_at": "Γ", "distance_to_the_next_valence_band_eV": 0.0}, "structure": {"cell": {"a": 7.65, "b": 8.227, "c": 13.309, "beta": 124.54}, "sites": [["Ba", "4e", 0.1355, 0.067, 0.2702], ["Ba", "4e", 0.2723, 0.6701, 0.0636], ["Ba", "4e", 0.4055, 0.2031, 0.072], ["As", "2a", 0, 0, 0], ["P", "4e", 0.2778, 0.0778, 0.7503], ["N", "2d", 0.5, 0, 0.5]], "relaxed_in": "r²SCAN+rVV10", "starting_structure": "a calculated one from the Alexandria database"}, "ground_state": {"method": "r²SCAN+rVV10", "program": "dft", "energy_above_hull_meV_per_atom": 80, "magnetic_order": "none"}, "notes_on_the_results": {"notes": ["The remaining notes are on the crystal's structure and ground state.", "At its size, the gap in r²SCAN+rVV10 is typically 20 to 40% too narrow, by our tests, and can be under half the real one."]}, "run_times": {"this_property": ["r²SCAN+rVV10 single point with band energies, 6 runs (20 atoms, 36 k-points): from 15 s (bands at 28 k-points) to 67 s (bands at 320 k-points) on 16 vCPUs (AMD EPYC), summing to 3.9 min.", "BoltzTraP2, band interpolation and Boltzmann transport (20 atoms, 8 bands, 656 irreducible k-points): 10 s on 4 vCPUs (Intel Xeon).", "Together these used 64 vCPU-minutes."]}}